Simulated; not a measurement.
{"material": "amorphous SiO₂/largely crystalline HfO₂ with an oxide layer of 75% Ta and 25% Y", "family": "dipole layers between amorphous silica and largely crystalline hafnia", "design": {"dopant": "Ta", "codopant": "Y", "share": 25}, "added_cations_1e14_per_cm2": {"Ta": 5.44, "Y": 1.81}, "method": "Learned potentials made this structure. NEP89 quenched the two films, and PET-MAD relaxed them, and then, with every mass set to 25 u, melted the middle of the stack at 5000 K, held it at 3200 K for 4.5 ps, cooled it to 1400 K in 9 ps and then to 100 K, and relaxed it. r²SCAN at 500 eV (PAW, Γ point, dipole correction) then relaxed it for up to 12 steps, towards 0.12 eV/Å. Atoms tagged 0 stayed where the potentials put them, and those tagged 2 moved as one body. The undoped stacks' and crystalline oxides' values were calculated beforehand in the DFT code, with the same PAW files. A threshold shift is the vacuum step of a blank, which is the same stack with a layer of HfO₂, less this stack's.", "check_against_measurements": "This method missed its check: for six elements, differences between mean shifts were 0.32 V off, where 0.25 was allowed and predicting no change gives 0.44. That supports a large change's direction, and not its size. The other quantities are unchecked. Measured with Y alone, in other stacks: −0.14 V for 0.1 nm of its oxide, and −0.22 V for 0.7 nm (Zheng et al., IEEE Transactions on Electron Devices, 2022).", "limits": "There is no silicon channel, gate metal or fixed charge, and the layer was put at the interface by hand. The potentials have no explicit long-range electrostatics. PET-MAD's energies favour large dipoles more than r²SCAN's do, so it probably exaggerates differences between layers. The slab's free faces can set its gap. The melt's height is fixed by an assumed volume for each oxide, which the added thickness mostly repeats.", "note": "This is one small glass. Its step scatters from glass to glass by 0.6 to 1.2 V, depending on the layer, so only the mean of many is a prediction. A state's shares are as the DFT code divides it among the atoms, and another division would give other shares.", "zero_of_the_shifts": "The blank only adds HfO₂ to HfO₂, which should shift nothing, yet its vacuum step lies 0.26 ± 0.05 V from that of the stack with no layer, for an unknown cause. So the zero of these shifts is unsure by about that much, and those from the blank were mostly more negative than the measured ones. This layer's mean shift is negative from the blank and positive from the stack with no layer, so the calculation doesn't show which way it moves a threshold.", "threshold_shift_of_all_cells_V": {"mean": -0.207, "standard_error": 0.069, "cells": 126, "mean_from_the_stack_with_no_layer": 0.056}, "r2SCAN": {"vacuum_step_hafnia_less_silica_eV": -1.32, "slab_gap_eV": 3.562, "highest_filled_state_shares": {"O": 0.94, "Si": 0.0, "Hf": 0.06, "Ta": 0.0, "Y": 0.0}, "lowest_empty_state_shares": {"O": 0.35, "Si": 0.0, "Hf": 0.07, "Ta": 0.57, "Y": 0.0}, "threshold_shift_V": 0.03, "largest_force_left_eV_per_angstrom": 0.07, "dopants": {"Ta": {"effective_coordination_number": 4.99, "oxygen_bond_angstrom": 1.939, "share_of_its_oxygens_on_Si": 0.0, "share_of_its_oxygens_on_Hf": 0.76}, "Y": {"effective_coordination_number": 4.91, "oxygen_bond_angstrom": 2.236, "share_of_its_oxygens_on_Si": 0.2, "share_of_its_oxygens_on_Hf": 0.6}}, "Si_O_Si_bridges": 46, "oxygens_on_one_Si": 4, "O_O_bonds": 0}, "structure_from_the_learned_potentials": {"cell_angstrom": [10.5, 10.5, 30.0], "elements": "O O O Si O Si Si Si Si O O O Si O O Si O O Si O Si O O Si O Si O Si O Si O O O O O Si O O Si O Si O O O O O O Si O O O O O O O Si O Si Si Si Si O Si O O O O O Si O O O O Hf O Hf Hf O O O O O O O O O Hf Hf O O O Hf O Hf O O O O Hf O Hf O O O Hf O Hf Hf O O O O Hf Hf Hf O Hf Hf O Hf O O O Hf Hf Hf O O O Hf O Hf O O O O O O O O Hf O O O Ta O Y O O Ta O O Ta O O O O O O Ta Y O O Ta O Ta O O O O", "tags": "10100111100101111100001100001000111111010101001000010001111010110101010022122122122221112121112222212211211121221221111211112212122111212111122211111111111111111111111111", "positions_angstrom": [[2.81, 5.246, 10.466], [8.64, 5.703, 7.741], [2.111, 9.76, 9.357], [5.654, 4.928, 6.931], [6.681, 10.021, 9.04], [5.936, 0.918, 9.318], [0.321, 4.253, 11.955], [2.451, 6.286, 11.708], [1.599, 4.805, 9.442], [6.353, 4.644, 8.377], [8.553, 8.902, 7.622], [0.74, 2.769, 12.422], [1.719, 0.686, 8.722], [8.278, 1.14, 12.092], [7.466, 6.39, 12.046], [9.147, 10.35, 11.601], [4.766, 0.358, 10.32], [0.164, 0.192, 11.976], [2.967, 1.622, 6.152], [2.766, 3.223, 5.841], [8.082, 9.222, 9.12], [2.188, 3.916, 8.21], [7.907, 7.831, 9.93], [1.206, 1.395, 11.695], [8.873, 7.211, 5.593], [7.969, 4.474, 8.587], [9.904, 9.843, 5.581], [2.728, 4.519, 6.795], [9.355, 4.615, 12.481], [0.227, 0.651, 6.122], [0.451, 7.987, 6.963], [4.494, 1.259, 5.659], [7.012, 3.663, 12.172], [9.077, 10.18, 9.976], [8.269, 4.658, 10.132], [2.745, 8.305, 9.588], [1.464, 1.57, 10.085], [6.26, 8.84, 11.67], [8.563, 2.838, 6.2], [2.49, 0.963, 12.569], [8.208, 5.837, 6.17], [6.743, 2.003, 10.198], [2.876, 1.287, 7.747], [3.771, 0.316, 14.786], [8.455, 3.114, 7.813], [5.592, 3.574, 6.065], [1.204, 5.514, 12.489], [9.53, 8.482, 6.409], [0.432, 0.506, 7.738], [6.58, 5.996, 6.122], [1.726, 0.815, 5.46], [1.962, 7.608, 10.845], [4.114, 5.325, 7.056], [0.811, 6.047, 8.749], [7.326, 1.817, 5.784], [7.58, 7.926, 11.523], [3.968, 9.414, 12.443], [3.024, 10.222, 13.427], [4.864, 9.41, 11.105], [1.43, 6.865, 7.497], [6.963, 2.072, 11.806], [1.761, 5.754, 6.346], [7.973, 4.873, 11.704], [0.447, 4.136, 10.339], [8.563, 4.352, 5.514], [3.36, 6.658, 12.961], [5.712, 1.647, 7.898], [4.295, 8.343, 10.037], [5.797, 2.002, 6.327], [8.714, 8.89, 12.224], [2.737, 7.598, 8.127], [9.898, 2.016, 5.818], [8.261, 3.087, 22.726], [9.734, 10.086, 24.111], [7.252, 8.418, 17.312], [9.736, 3.086, 24.111], [1.897, 8.336, 23.008], [5.014, 8.225, 16.062], [0.53, 4.834, 24.478], [3.01, 6.586, 22.723], [8.838, 3.065, 19.555], [5.731, 6.588, 22.529], [8.589, 1.337, 24.539], [3.338, 4.836, 24.537], [8.259, 6.589, 22.727], [5.295, 1.911, 16.784], [5.241, 3.259, 20.395], [2.845, 8.218, 18.833], [0.53, 8.337, 24.482], [6.565, 2.76, 18.877], [5.73, 10.086, 22.53], [5.48, 10.093, 20.489], [10.494, 4.603, 18.687], [0.359, 6.508, 20.383], [0.484, 3.085, 22.523], [5.778, 1.336, 24.486], [3.012, 3.086, 22.723], [8.59, 8.338, 24.54], [4.484, 3.085, 24.113], [4.345, 1.255, 20.435], [7.147, 1.337, 23.015], [3.337, 1.337, 24.536], [1.681, 1.371, 20.854], [1.657, 10.034, 18.78], [7.149, 4.837, 23.013], [6.924, 1.218, 20.927], [5.296, 6.598, 20.414], [8.166, 8.369, 19.239], [0.481, 10.085, 22.524], [4.29, 4.95, 20.574], [0.482, 6.587, 22.524], [8.59, 4.839, 24.539], [5.455, 1.66, 14.608], [7.145, 8.338, 23.016], [1.899, 4.835, 23.008], [9.666, 8.384, 20.679], [2.787, 1.296, 19.113], [0.276, 10.038, 20.4], [6.801, 4.73, 20.825], [4.481, 10.086, 24.114], [9.509, 5.022, 20.964], [5.36, 4.42, 16.89], [1.528, 4.793, 20.897], [2.362, 10.192, 16.25], [1.898, 1.337, 23.007], [9.735, 6.587, 24.111], [1.68, 8.245, 20.723], [5.779, 4.836, 24.483], [9.323, 6.769, 18.886], [4.482, 6.585, 24.113], [5.733, 3.085, 22.529], [8.285, 5.035, 19.356], [9.578, 1.208, 20.78], [2.539, 1.703, 16.972], [3.337, 8.336, 24.535], [2.718, 4.964, 16.601], [0.529, 1.337, 24.479], [6.454, 0.054, 15.437], [1.554, 6.638, 18.622], [2.389, 8.303, 16.76], [0.196, 3.268, 20.477], [3.009, 10.087, 22.724], [8.258, 10.087, 22.727], [5.777, 8.336, 24.488], [8.144, 1.303, 19.46], [4.389, 6.912, 18.514], [2.353, 7.117, 14.825], [5.77, 1.469, 12.688], [6.854, 6.568, 19.115], [0.962, 5.356, 17.223], [0.484, 6.426, 15.843], [4.038, 10.085, 17.9], [10.489, 1.985, 17.013], [0.382, 3.589, 16.237], [7.83, 4.791, 17.28], [3.715, 3.09, 18.775], [0.475, 0.455, 16.083], [4.276, 8.51, 20.408], [6.618, 10.363, 18.793], [6.94, 3.158, 16.918], [5.994, 6.515, 17.092], [0.75, 2.1, 18.716], [9.196, 10.185, 18.907], [5.84, 9.666, 16.902], [2.012, 9.255, 14.283], [3.769, 3.268, 16.715], [8.569, 1.883, 17.301], [6.881, 8.473, 20.837], [7.02, 2.887, 15.085], [3.976, 3.054, 14.88]]}, "structure_after_r2SCAN": {"cell_angstrom": [10.5, 10.5, 30.0], "elements": "O O O Si O Si Si Si Si O O O Si O O Si O O Si O Si O O Si O Si O Si O Si O O O O O Si O O Si O Si O O O O O O Si O O O O O O O Si O Si Si Si Si O Si O O O O O Si O O O O Hf O Hf Hf O O O O O O O O O Hf Hf O O O Hf O Hf O O O O Hf O Hf O O O Hf O Hf Hf O O O O Hf Hf Hf O Hf Hf O Hf O O O Hf Hf Hf O O O Hf O Hf O O O O O O O O Hf O O O Ta O Y O O Ta O O Ta O O O O O O Ta Y O O Ta O Ta O O O O", "tags": "10100111100101111100001100001000111111010101001000010001111010110101010022122122122221112121112222212211211121221221111211112212122111212111122211111111111111111111111111", "positions_angstrom": [[2.828, 5.246, 10.447], [8.64, 5.703, 7.741], [2.117, 9.764, 9.361], [5.654, 4.928, 6.931], [6.681, 10.021, 9.04], [5.945, 0.924, 9.31], [0.344, 4.256, 11.955], [2.48, 6.281, 11.691], [1.606, 4.807, 9.437], [6.353, 4.644, 8.377], [8.553, 8.902, 7.622], [0.761, 2.771, 12.424], [1.719, 0.686, 8.722], [8.317, 1.158, 12.069], [7.493, 6.4, 12.058], [9.174, 10.358, 11.59], [4.779, 0.368, 10.314], [0.195, 0.194, 11.965], [2.967, 1.622, 6.152], [2.766, 3.223, 5.841], [8.082, 9.222, 9.12], [2.188, 3.916, 8.21], [7.923, 7.831, 9.93], [1.229, 1.405, 11.682], [8.873, 7.211, 5.593], [7.969, 4.474, 8.587], [9.904, 9.843, 5.581], [2.728, 4.519, 6.795], [9.378, 4.626, 12.478], [0.227, 0.651, 6.122], [0.451, 7.987, 6.963], [4.494, 1.259, 5.659], [7.037, 3.669, 12.149], [9.083, 10.179, 9.97], [8.287, 4.671, 10.127], [2.756, 8.309, 9.583], [1.465, 1.583, 10.072], [6.284, 8.845, 11.655], [8.563, 2.838, 6.2], [2.537, 0.989, 12.523], [8.208, 5.837, 6.17], [6.777, 2.005, 10.168], [2.876, 1.287, 7.747], [3.845, 0.388, 14.74], [8.455, 3.114, 7.813], [5.592, 3.574, 6.065], [1.238, 5.51, 12.475], [9.53, 8.482, 6.409], [0.432, 0.506, 7.738], [6.58, 5.996, 6.122], [1.726, 0.815, 5.46], [1.979, 7.605, 10.838], [4.114, 5.325, 7.056], [0.811, 6.047, 8.749], [7.326, 1.817, 5.784], [7.607, 7.933, 11.522], [4.005, 9.42, 12.434], [3.088, 10.272, 13.402], [4.888, 9.416, 11.089], [1.43, 6.865, 7.497], [7.001, 2.08, 11.77], [1.761, 5.754, 6.346], [7.999, 4.883, 11.698], [0.462, 4.138, 10.341], [8.563, 4.352, 5.514], [3.413, 6.655, 12.922], [5.712, 1.647, 7.898], [4.308, 8.352, 10.024], [5.797, 2.002, 6.327], [8.738, 8.902, 12.221], [2.737, 7.598, 8.127], [9.898, 2.016, 5.818], [8.39, 3.199, 22.621], [9.864, 10.198, 24.006], [7.381, 8.52, 17.208], [9.866, 3.198, 24.006], [2.026, 8.448, 22.903], [5.146, 8.301, 15.945], [0.66, 4.946, 24.374], [3.14, 6.698, 22.618], [8.931, 3.175, 19.515], [5.86, 6.7, 22.424], [8.718, 1.45, 24.434], [3.467, 4.948, 24.432], [8.388, 6.702, 22.622], [5.371, 2.028, 16.704], [5.357, 3.364, 20.298], [2.983, 8.289, 18.748], [0.659, 8.449, 24.376], [6.666, 2.84, 18.776], [5.859, 10.199, 22.425], [5.61, 10.192, 20.389], [10.56, 4.672, 18.566], [0.479, 6.629, 20.289], [0.613, 3.198, 22.418], [5.908, 1.448, 24.381], [3.142, 3.199, 22.618], [8.719, 8.451, 24.435], [4.613, 3.197, 24.008], [4.472, 1.351, 20.324], [7.277, 1.45, 22.91], [3.466, 1.449, 24.431], [1.804, 1.47, 20.751], [1.807, 10.139, 18.655], [7.278, 4.95, 22.908], [7.048, 1.314, 20.826], [5.443, 6.691, 20.308], [8.3, 8.479, 19.127], [0.61, 10.197, 22.419], [4.413, 5.058, 20.485], [0.611, 6.699, 22.419], [8.72, 4.951, 24.434], [5.521, 1.742, 14.547], [7.275, 8.45, 22.911], [2.029, 4.947, 22.903], [9.788, 8.505, 20.575], [2.907, 1.419, 19.02], [0.404, 10.156, 20.286], [6.915, 4.844, 20.709], [4.61, 10.198, 24.009], [9.626, 5.158, 20.852], [5.461, 4.522, 16.778], [1.636, 4.898, 20.782], [2.425, 10.275, 16.216], [2.027, 1.449, 22.902], [9.864, 6.699, 24.006], [1.809, 8.364, 20.617], [5.908, 4.948, 24.378], [9.473, 6.883, 18.766], [4.611, 6.697, 24.008], [5.863, 3.198, 22.424], [8.411, 5.146, 19.24], [9.696, 1.299, 20.696], [2.644, 1.809, 16.889], [3.466, 8.448, 24.43], [2.801, 5.087, 16.487], [0.659, 1.45, 24.374], [6.569, 0.155, 15.351], [1.691, 6.704, 18.544], [2.51, 8.376, 16.696], [0.302, 3.376, 20.383], [3.138, 10.199, 22.619], [8.388, 10.2, 22.622], [5.907, 8.448, 24.383], [8.269, 1.406, 19.362], [4.532, 7.006, 18.413], [2.435, 7.183, 14.787], [5.801, 1.468, 12.632], [6.995, 6.681, 19.002], [1.04, 5.454, 17.138], [0.548, 6.546, 15.785], [4.18, 10.16, 17.793], [10.602, 2.094, 16.916], [0.508, 3.687, 16.123], [7.931, 4.881, 17.175], [3.823, 3.21, 18.682], [0.561, 0.544, 16.013], [4.416, 8.605, 20.316], [6.757, 10.456, 18.693], [7.031, 3.249, 16.826], [6.134, 6.611, 16.962], [0.854, 2.204, 18.624], [9.342, 10.299, 18.793], [5.95, 9.744, 16.801], [2.071, 9.326, 14.262], [3.853, 3.391, 16.618], [8.68, 2.009, 17.237], [7.021, 8.586, 20.732], [7.108, 2.944, 14.994], [4.053, 3.148, 14.787]]}, "run_times": ["melt and quench of 2 cells with the learned potential PET-MAD, 64 runs (170 atoms): 2,291 to 6,774 s each on 4 vCPUs (AMD EPYC, Intel Xeon).", "r²SCAN relaxation, 128 runs (170 atoms): 118 to 1,296 s each on 16 vCPUs (AMD EPYC, Intel Xeon).", "HSE06 single point, 4 runs (170 atoms): 442 to 1,157 s each on 16 vCPUs (AMD EPYC)."]}